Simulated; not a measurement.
{"formula": "Sc6GaSe3S2", "space_group": "C2/m", "property": "Bader charges", "method": {"name": "r²SCAN, with Bader's analysis of the density", "program": "our DFT code", "known_error": "In our tests on over 100 crystals, our DFT code's and VASP's mean charges of an element differed by 0.01 e in the median, and by about 0.3 e at most, in perchlorates, where our DFT code's match a calculation with all the electrons."}, "notes": ["Sites are numbered by element in the order of the structure's list, and are given only where an element's atoms differ by 0.05 e or more.", "A Bader charge is not an oxidation state: in a salt it's usually smaller, and in an alloy it also counts how the atoms share the space.", "Our own script averages the atoms' charges, and gives any maximum of the density on a bond between two like atoms of a non-metal or metalloid to those atoms.", "Electrons between the atoms, as in an electride, count as an atom's unless the density has a maximum there."], "values": {"mean_charges_e": {"Sc": 1.6, "Ga": -1.89, "Se": -1.46, "S": -1.66}, "charges_of_unlike_sites_e": {"Sc1": 1.6, "Sc2": 1.63, "Sc3": 1.56}, "mean_basin_volumes_Å3": {"Sc": 11.4, "Ga": 28.9, "Se": 29.1, "S": 25.6}}, "structure": {"cell": {"a": 16.701, "b": 3.774, "c": 7.704, "beta": 104.06}, "sites": [["Sc", "4i", 0.1628, 0, 0.0953], ["Sc", "4i", 0.1727, 0, 0.5707], ["Sc", "4i", 0.497, 0, 0.7553], ["Ga", "2a", 0, 0, 0], ["Se", "2c", 0, 0, 0.5], ["Se", "4i", 0.3318, 0, 0.1694], ["S", "4i", 0.3327, 0, 0.6651]], "relaxed_in": "r²SCAN", "starting_structure": "a calculated one from the Alexandria database"}, "ground_state": {"method": "r²SCAN", "program": "our DFT code", "energy_above_hull_meV_per_atom": 51, "magnetic_order": "none"}, "run_times": {"this_property": ["Our DFT code, r²SCAN single point with Bader charges (12 atoms, 450 k-points): 21 s on 16 vCPUs (AMD EPYC)."]}}